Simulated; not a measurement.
{"formula": "LaCo2Ru", "space_group": "R-3m", "property": "Mössbauer parameters", "of": {"nucleus": "99Ru"}, "method": {"name": "r²SCAN", "program": "dft", "known_error": "In our tests its isomer shifts missed 11 measured ones by 0.06 mm/s on average, of a range of 1.9."}, "notes": ["The parameters are for atoms at rest. Velocities are for the γ ray of 89.4 keV. The coupling is eQVzz, for the excited level's tabulated quadrupole moment Q of +231 mb (Stone, IAEA, INDC(NDS)-0833, 2021).", "The hyperfine field rests on the calculated magnetic order, leaves out its orbital and dipolar parts, which can be as large, and isn't given as a value. In our tests on two oxides, with parallel spins, it was 0.9 and 2.9 times the measured one.", "The isomer shift is against Ru metal, from the density at the nucleus by a straight line that is fitted to the measured shifts of 11 sites. Four of those are complex ions, which we calculated in salts of our own choice. We haven't compared this nucleus's calculated couplings with measured ones.", "The gradients are those of the magnetic state, whose order, uneven filling of the orbitals or slight distortion can give a site a gradient or an asymmetry that the structure's symmetry forbids.", "The remaining notes are on the crystal's structure and ground state.", "r²SCAN puts the magnetic metals Cr, Fe and Co too low in energy beside many of their compounds, so one that has been made can seem unstable, most of all where that element is among its competing phases.", "r²SCAN can give a metal moments that are too large, or that the real one lacks, and can choose the wrong order."], "values": {"sites": {"Ru": {"isomer_shift_mm_per_s": 0.13, "quadrupole_coupling_mm_per_s": 0.51, "Vzz_1e21_V_per_m2": 6.58, "asymmetry": 0, "Vzz_axis": "along c", "contact_hyperfine_field_T": null}}}, "structure": {"cell": {"a": 4.18, "c": 15.049}, "sites": [["La", "3a", 0, 0, 0], ["Co", "6c", 0, 0, 0.1873], ["Ru", "3b", 0, 0, 0.5]], "relaxed_in": "r²SCAN", "starting_structure": "a calculated one from the Alexandria database"}, "ground_state": {"method": "r²SCAN", "program": "dft", "energy_above_hull_meV_per_atom": 103, "magnetic_order": "antiferromagnetic"}, "notes_on_the_results": {"notes": ["At Ru the calculation gives a contact hyperfine field of size 36.9 T.", "By Löwdin's projections, Ru's d orbitals hold 7.46 electrons, and dxy + dx²−y² − (dxz + dyz)/2 − dz² is −0.25, with z along the axis of Vzz. These counts move charge from anions to cations, so they compare only between sites with like neighbours, and to about 0.03 electron. A positive imbalance makes Vzz more positive, but uneven p orbitals, which aren't counted, often outweigh it."]}, "run_times": {"this_property": ["r²SCAN single point with electric field gradients, 2 runs (8 atoms, spin-polarised): 22 s (1,350 k-points) and 58 s (3,267 k-points) on 16 vCPUs (AMD EPYC).", "r²SCAN single point (8 atoms, 1,728 k-points, spin-polarised): 47 s on 16 vCPUs (AMD EPYC).", "Together these used 34 vCPU-minutes."]}}